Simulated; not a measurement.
{"material": "amorphous Hf₀.₈Ti₀.₂O₁.₄₅N₀.₃₆ on Ge", "family": "amorphous insulators on silicon, germanium and other cubic channels", "design": {"channel": "Ge", "host": "Hf", "guest": "Ti", "share": 0.2, "nitrogen": 0.2}, "what": "one periodic stack of amorphous Hf₀.₈Ti₀.₂O₁.₄₅N₀.₃₆ and Ge(001), with two interfaces", "formula": "Hf36Ti9Ge88N20O76", "method": "A stack is periodic, with two abrupt interfaces on Ge(001), and has no native oxide, interlayer, hydrogen or fixed charge. The insulator has just enough extra anions to take the electrons of the faces' cut bonds. The insulator was melted and quenched between the faces by the learned potential PET-MAD, with every mass set to 25 u, under restraints that keep the channel whole, its back bonds free of anions, the anions apart and the film unpolarised. Then r²SCAN relaxed it for up to about eight steps at one k-point, with the channel's inner planes held, and lined up the two sides by the potentials at their atoms. The insulator's edges are medians over 6 cells of the glass alone, which PET-MAD quenched and r²SCAN relaxed. They are from PBE0 with 1/ε∞ of exact exchange, in one snapshot of PET-MAD's zero-point and 300 K vibrations. The channel's edges are HSE06's at r²SCAN's lattice, with the valence edge raised as spin–orbit coupling raises r²SCAN's. The code is our DFT code, but for the channel's lattice and spin–orbit shift and the glass's ε∞, which are VASP's.", "check_against_measurements": {"summary": "This method failed its check, against internal photoemission from one group on 12 channels and photoemission from seven groups on silicon. Between channels, a change in the insulator's conduction edge over the channel's valence edge was 0.68 eV off (root mean square), where 0.5 was allowed and predicting no change gives 0.70. A change of insulator was 0.69 eV off for electrons, against 0.64, and 0.87 for holes, against 0.92. Without silica, both were about twice as far off as predicting no change. Against internal photoemission, the conduction edges of insulators other than silica lay 0.5 eV too low on silicon, on average, and 0.5 eV too high on germanium. Barriers for holes were 0.7 eV too high on average, and Al₂O₃'s and HfO₂'s on silicon 0.9 to 2.3 eV too high. Nine of the alloy channels weren't compared, SiGe among them. The channel's gap, which the barrier for electrons subtracts, is unchecked, as are the density, the permittivity and the bonds.", "properties": {}}, "caveats": ["The potential feels no long-range field, and it sets where the ions near the interface end up, and so the interface's dipole. Melting eight pairs again in r²SCAN moved their mean barriers by up to 0.7 eV, and the standard errors leave that out.", "A stack has a gap if r²SCAN gives it over 0.3 eV at its one k-point. The others are averaged in, and the mean is unsound if they are the majority.", "By our own rule, a cell is partly crystallised if its cations' strongest Bragg peak is over half a perfect crystal's. Glassy ones have 0.15 to 0.4 of it, and some lie between.", "The hybrid's gaps of these glasses can miss those of real films by about 2 eV either way. Silica's is 9.9 eV against a measured 8.9 (Afanas'ev and Stesmans, 2000)."], "against_photoemission": "This very pair wasn't compared. In the check's HfO₂ on Ge, the insulator's conduction edge over the channel's valence edge is 0.52 eV above one group's measured value, and the barrier for holes is within 0.1 eV of what follows from that group's gap of the insulator. Nitrogen moves the valence edge, and this design may miss by another amount.", "this_stack": {"electron_barrier_ev": 1.905, "hole_barrier_ev": 1.947, "r2scan_gap_at_one_k_point_ev": 0.276}, "mean_of_all_stacks": {"electron_barrier_ev": 1.521, "hole_barrier_ev": 2.332, "percent_with_a_gap": 80.0}, "partly_crystallised": false, "strongest_bragg_peak_of_the_cations": 0.28, "mean_atom_of_the_channel_faces": {"bonds_to_insulator_anions": 1.938, "bonds_to_insulator_cations": 0.062, "bonds_along_the_face": 0.0, "share_with_under_four_bonds": 0.062}, "largest_force_left_ev_angstrom": 0.097, "quench_ps": 13.8, "structure_from_learned_potential": {"lattice_angstrom": [[11.361, 0.0, 0.0], [0.0, 11.361, 0.0], [0.0, 0.0, 31.826]], "sites_fractional": [["Ge", 0.9685, 0.9992, 0.4414], ["Ge", 0.2575, 0.2806, 0.4521], ["Ge", 0.9885, 0.4656, 0.4436], ["Ge", 0.2678, 0.7706, 0.4499], ["Ge", 0.4981, 0.9771, 0.4524], ["Ge", 0.7661, 0.2538, 0.4578], ["Ge", 0.488, 0.4766, 0.4455], ["Ge", 0.7789, 0.7778, 0.4431], ["Ge", 0.1294, 0.3685, 0.3972], ["Ge", 0.3779, 0.1293, 0.4105], ["Ge", 0.1221, 0.8796, 0.4054], ["Ge", 0.3746, 0.6245, 0.4046], ["Ge", 0.6392, 0.3687, 0.4046], ["Ge", 0.8585, 0.1378, 0.3983], ["Ge", 0.63, 0.8786, 0.4007], ["Ge", 0.8787, 0.6199, 0.4034], ["Ge", 0.9993, 0.2469, 0.3555], ["Ge", 0.2528, 0.0041, 0.3612], ["Ge", 0.0038, 0.7491, 0.3592], ["Ge", 0.252, 0.5037, 0.3572], ["Ge", 0.5021, 0.2497, 0.3607], ["Ge", 0.7484, 0.0022, 0.3553], ["Ge", 0.5001, 0.7492, 0.3588], ["Ge", 0.7492, 0.5018, 0.358], ["Ge", 0.125, 0.125, 0.3123], ["Ge", 0.375, 0.375, 0.3123], ["Ge", 0.125, 0.625, 0.3123], ["Ge", 0.375, 0.875, 0.3123], ["Ge", 0.625, 0.125, 0.3123], ["Ge", 0.875, 0.375, 0.3123], ["Ge", 0.625, 0.625, 0.3123], ["Ge", 0.875, 0.875, 0.3123], ["Ge", 0.0, 0.0, 0.2677], ["Ge", 0.25, 0.25, 0.2677], ["Ge", 0.0, 0.5, 0.2677], ["Ge", 0.25, 0.75, 0.2677], ["Ge", 0.5, 0.0, 0.2677], ["Ge", 0.75, 0.25, 0.2677], ["Ge", 0.5, 0.5, 0.2677], ["Ge", 0.75, 0.75, 0.2677], ["Ge", 0.125, 0.375, 0.2231], ["Ge", 0.375, 0.125, 0.2231], ["Ge", 0.125, 0.875, 0.2231], ["Ge", 0.375, 0.625, 0.2231], ["Ge", 0.625, 0.375, 0.2231], ["Ge", 0.875, 0.125, 0.2231], ["Ge", 0.625, 0.875, 0.2231], ["Ge", 0.875, 0.625, 0.2231], ["Ge", 0.0, 0.25, 0.1785], ["Ge", 0.25, 0.0, 0.1785], ["Ge", 0.0, 0.75, 0.1785], ["Ge", 0.25, 0.5, 0.1785], ["Ge", 0.5, 0.25, 0.1785], ["Ge", 0.75, 0.0, 0.1785], ["Ge", 0.5, 0.75, 0.1785], ["Ge", 0.75, 0.5, 0.1785], ["Ge", 0.125, 0.125, 0.1339], ["Ge", 0.375, 0.375, 0.1339], ["Ge", 0.125, 0.625, 0.1339], ["Ge", 0.375, 0.875, 0.1339], ["Ge", 0.625, 0.125, 0.1339], ["Ge", 0.875, 0.375, 0.1339], ["Ge", 0.625, 0.625, 0.1339], ["Ge", 0.875, 0.875, 0.1339], ["Ge", 0.0052, 0.9983, 0.0851], ["Ge", 0.2513, 0.2502, 0.0865], ["Ge", 0.9964, 0.5014, 0.091], ["Ge", 0.2544, 0.7497, 0.0874], ["Ge", 0.4993, 0.0028, 0.0878], ["Ge", 0.7553, 0.2464, 0.0897], ["Ge", 0.5012, 0.4971, 0.0853], ["Ge", 0.7535, 0.7473, 0.0895], ["Ge", 0.116, 0.3798, 0.0463], ["Ge", 0.3804, 0.1302, 0.039], ["Ge", 0.1359, 0.8731, 0.0385], ["Ge", 0.3879, 0.6385, 0.0398], ["Ge", 0.6274, 0.357, 0.0432], ["Ge", 0.8828, 0.1332, 0.0418], ["Ge", 0.6324, 0.8743, 0.0475], ["Ge", 0.8753, 0.6205, 0.0446], ["Ge", 0.9892, 0.275, 0.9934], ["Ge", 0.2921, 0.9746, 0.9945], ["Ge", 0.0118, 0.7273, 0.997], ["Ge", 0.2268, 0.5269, 0.0067], ["Ge", 0.5421, 0.2125, 0.9908], ["Ge", 0.7424, 0.0134, 0.003], ["Ge", 0.5149, 0.775, 0.9928], ["Ge", 0.7635, 0.4753, 0.0021], ["O", 0.5892, 0.8236, 0.6276], ["Hf", 0.5065, 0.3501, 0.7322], ["Ti", 0.684, 0.6261, 0.7231], ["Hf", 0.0007, 0.5932, 0.7278], ["N", 0.9443, 0.7767, 0.7502], ["O", 0.2178, 0.7126, 0.8903], ["N", 0.4249, 0.9031, 0.9772], ["O", 0.8173, 0.9973, 0.743], ["Hf", 0.5378, 0.1298, 0.8104], ["Hf", 0.0001, 0.2276, 0.522], ["O", 0.3257, 0.7275, 0.7305], ["O", 0.9396, 0.5438, 0.7929], ["N", 0.7062, 0.7, 0.791], ["O", 0.7371, 0.7938, 0.6916], ["O", 0.1033, 0.9073, 0.7917], ["Hf", 0.3531, 0.098, 0.7059], ["N", 0.533, 0.106, 0.8833], ["O", 0.1465, 0.6671, 0.7611], ["N", 0.5998, 0.7686, 0.9435], ["O", 0.08, 0.5286, 0.4827], ["N", 0.1084, 0.6422, 0.5874], ["O", 0.871, 0.3794, 0.9739], ["O", 0.005, 0.0931, 0.4829], ["O", 0.0518, 0.9067, 0.9059], ["O", 0.1812, 0.181, 0.7254], ["O", 0.3801, 0.8775, 0.4454], ["Hf", 0.9093, 0.3704, 0.9055], ["N", 0.0763, 0.4276, 0.7367], ["O", 0.9193, 0.0719, 0.8871], ["Hf", 0.1852, 0.0892, 0.7924], ["O", 0.116, 0.6133, 0.9731], ["N", 0.5306, 0.1704, 0.7462], ["Hf", 0.047, 0.6319, 0.9063], ["O", 0.2349, 0.4638, 0.6454], ["Ti", 0.9406, 0.9386, 0.7732], ["O", 0.2098, 0.4958, 0.8125], ["Hf", 0.4154, 0.839, 0.7699], ["N", 0.6286, 0.0856, 0.9707], ["O", 0.172, 0.2681, 0.8073], ["O", 0.8355, 0.9425, 0.9655], ["O", 0.5433, 0.818, 0.7285], ["O", 0.9469, 0.8274, 0.6392], ["O", 0.0189, 0.7176, 0.8515], ["O", 0.6441, 0.5193, 0.5848], ["O", 0.7997, 0.7448, 0.8746], ["N", 0.2925, 0.9684, 0.7486], ["Hf", 0.8629, 0.9115, 0.6849], ["Hf", 0.7181, 0.1471, 0.73], ["O", 0.7055, 0.0207, 0.579], ["O", 0.0817, 0.4616, 0.895], ["O", 0.7635, 0.2685, 0.8879], ["Hf", 0.074, 0.4919, 0.6197], ["O", 0.9868, 0.1227, 0.5699], ["O", 0.292, 0.426, 0.9723], ["O", 0.4422, 0.9739, 0.6733], ["N", 0.8815, 0.2304, 0.7149], ["Hf", 0.3466, 0.0717, 0.8759], ["O", 0.246, 0.0701, 0.6541], ["Hf", 0.0232, 0.151, 0.6889], ["O", 0.9098, 0.3418, 0.4681], ["O", 0.4176, 0.9472, 0.588], ["O", 0.8277, 0.5385, 0.7105], ["N", 0.0872, 0.6285, 0.6719], ["Hf", 0.5576, 0.9512, 0.9277], ["Ti", 0.1608, 0.4448, 0.5232], ["O", 0.8003, 0.5268, 0.5274], ["Ti", 0.0896, 0.7691, 0.6287], ["Hf", 0.8233, 0.3685, 0.681], ["Hf", 0.556, 0.6507, 0.616], ["Hf", 0.6941, 0.6291, 0.9079], ["Hf", 0.0999, 0.0933, 0.9101], ["O", 0.7106, 0.7235, 0.488], ["O", 0.3048, 0.8423, 0.826], ["O", 0.0717, 0.3014, 0.6589], ["Hf", 0.8833, 0.7018, 0.8079], ["O", 0.3776, 0.6601, 0.6176], ["O", 0.6879, 0.5344, 0.9601], ["N", 0.2182, 0.8188, 0.668], ["N", 0.1704, 0.2903, 0.5003], ["O", 0.9878, 0.1015, 0.7957], ["O", 0.5553, 0.5287, 0.4922], ["Hf", 0.2618, 0.6929, 0.5618], ["O", 0.7753, 0.2856, 0.6262], ["O", 0.414, 0.9009, 0.8916], ["O", 0.5433, 0.9679, 0.5047], ["N", 0.6037, 0.5096, 0.7508], ["O", 0.9456, 0.7386, 0.9454], ["N", 0.3583, 0.1358, 0.8156], ["Hf", 0.5717, 0.9146, 0.564], ["Hf", 0.2068, 0.3595, 0.698], ["Hf", 0.333, 0.3292, 0.8316], ["O", 0.2036, 0.8531, 0.5913], ["O", 0.3125, 0.509, 0.7179], ["O", 0.0322, 0.9726, 0.7144], ["Hf", 0.8295, 0.1335, 0.5958], ["O", 0.5682, 0.7264, 0.8619], ["O", 0.8541, 0.897, 0.821], ["Ti", 0.6616, 0.6078, 0.5232], ["O", 0.8955, 0.4759, 0.6283], ["O", 0.6906, 0.0234, 0.6816], ["N", 0.2624, 0.2175, 0.8948], ["O", 0.8769, 0.8861, 0.4633], ["Hf", 0.0631, 0.41, 0.7993], ["O", 0.9091, 0.0655, 0.6493], ["O", 0.7027, 0.9434, 0.8871], ["O", 0.5788, 0.7305, 0.5562], ["O", 0.9481, 0.318, 0.8431], ["O", 0.6398, 0.5124, 0.8657], ["O", 0.6668, 0.316, 0.7025], ["N", 0.1726, 0.0339, 0.855], ["Ti", 0.2947, 0.5809, 0.7719], ["O", 0.8775, 0.5426, 0.9035], ["Hf", 0.867, 0.1624, 0.837], ["N", 0.4153, 0.6586, 0.8049], ["Hf", 0.161, 0.8353, 0.7312], ["O", 0.5456, 0.9417, 0.8052], ["Hf", 0.2228, 0.3712, 0.9195], ["O", 0.5263, 0.2958, 0.9432], ["O", 0.372, 0.3854, 0.4645], ["O", 0.8298, 0.2709, 0.5479], ["Hf", 0.6743, 0.8467, 0.8335], ["Ti", 0.3031, 0.9363, 0.6307], ["O", 0.3344, 0.4427, 0.8794], ["N", 0.0414, 0.2588, 0.9389], ["O", 0.5262, 0.2979, 0.8401], ["O", 0.725, 0.1513, 0.7986], ["Hf", 0.7982, 0.4244, 0.5781], ["Hf", 0.5818, 0.5773, 0.8108], ["O", 0.2848, 0.5238, 0.5435], ["Hf", 0.8718, 0.8948, 0.9087], ["Ti", 0.593, 0.2564, 0.8925], ["Hf", 0.276, 0.6344, 0.6729], ["O", 0.047, 0.3961, 0.5627], ["O", 0.3753, 0.2843, 0.6953], ["O", 0.2246, 0.032, 0.9482], ["O", 0.4029, 0.4064, 0.7809], ["Hf", 0.3842, 0.7378, 0.8669], ["O", 0.2526, 0.751, 0.5037], ["Hf", 0.141, 0.8544, 0.8527], ["Ti", 0.5944, 0.8902, 0.6809], ["O", 0.5997, 0.6031, 0.6731]]}, "structure_after_r2scan": {"lattice_angstrom": [[11.361, 0.0, 0.0], [0.0, 11.361, 0.0], [0.0, 0.0, 31.826]], "sites_fractional": [["Ge", 0.9656, 0.9984, 0.4433], ["Ge", 0.2539, 0.2792, 0.4532], ["Ge", 0.9859, 0.4658, 0.445], ["Ge", 0.2634, 0.7684, 0.4502], ["Ge", 0.4943, 0.971, 0.4533], ["Ge", 0.7636, 0.2572, 0.4603], ["Ge", 0.486, 0.4729, 0.4455], ["Ge", 0.7768, 0.7764, 0.4437], ["Ge", 0.1255, 0.3683, 0.3979], ["Ge", 0.3769, 0.1279, 0.4112], ["Ge", 0.1196, 0.8801, 0.405], ["Ge", 0.3729, 0.6228, 0.4042], ["Ge", 0.6391, 0.3661, 0.4036], ["Ge", 0.8558, 0.1386, 0.3993], ["Ge", 0.6286, 0.8776, 0.4007], ["Ge", 0.8769, 0.619, 0.4036], ["Ge", 0.9974, 0.245, 0.3563], ["Ge", 0.2525, 0.0036, 0.3614], ["Ge", 0.0022, 0.7486, 0.3593], ["Ge", 0.2498, 0.5011, 0.3576], ["Ge", 0.5005, 0.2488, 0.3607], ["Ge", 0.7486, 0.0019, 0.3559], ["Ge", 0.4991, 0.7484, 0.359], ["Ge", 0.7478, 0.5007, 0.3579], ["Ge", 0.125, 0.125, 0.3123], ["Ge", 0.375, 0.375, 0.3123], ["Ge", 0.125, 0.625, 0.3123], ["Ge", 0.375, 0.875, 0.3123], ["Ge", 0.625, 0.125, 0.3123], ["Ge", 0.875, 0.375, 0.3123], ["Ge", 0.625, 0.625, 0.3123], ["Ge", 0.875, 0.875, 0.3123], ["Ge", 0.0, 0.0, 0.2677], ["Ge", 0.25, 0.25, 0.2677], ["Ge", 0.0, 0.5, 0.2677], ["Ge", 0.25, 0.75, 0.2677], ["Ge", 0.5, 0.0, 0.2677], ["Ge", 0.75, 0.25, 0.2677], ["Ge", 0.5, 0.5, 0.2677], ["Ge", 0.75, 0.75, 0.2677], ["Ge", 0.125, 0.375, 0.2231], ["Ge", 0.375, 0.125, 0.2231], ["Ge", 0.125, 0.875, 0.2231], ["Ge", 0.375, 0.625, 0.2231], ["Ge", 0.625, 0.375, 0.2231], ["Ge", 0.875, 0.125, 0.2231], ["Ge", 0.625, 0.875, 0.2231], ["Ge", 0.875, 0.625, 0.2231], ["Ge", 0.0, 0.25, 0.1785], ["Ge", 0.25, 0.0, 0.1785], ["Ge", 0.0, 0.75, 0.1785], ["Ge", 0.25, 0.5, 0.1785], ["Ge", 0.5, 0.25, 0.1785], ["Ge", 0.75, 0.0, 0.1785], ["Ge", 0.5, 0.75, 0.1785], ["Ge", 0.75, 0.5, 0.1785], ["Ge", 0.125, 0.125, 0.1339], ["Ge", 0.375, 0.375, 0.1339], ["Ge", 0.125, 0.625, 0.1339], ["Ge", 0.375, 0.875, 0.1339], ["Ge", 0.625, 0.125, 0.1339], ["Ge", 0.875, 0.375, 0.1339], ["Ge", 0.625, 0.625, 0.1339], ["Ge", 0.875, 0.875, 0.1339], ["Ge", 0.0029, 0.999, 0.0861], ["Ge", 0.2488, 0.2523, 0.0872], ["Ge", 0.9943, 0.5023, 0.0914], ["Ge", 0.2531, 0.7483, 0.0881], ["Ge", 0.4973, 0.0042, 0.0884], ["Ge", 0.7531, 0.2479, 0.09], ["Ge", 0.4988, 0.4977, 0.0861], ["Ge", 0.7513, 0.749, 0.0902], ["Ge", 0.1112, 0.3785, 0.0464], ["Ge", 0.3741, 0.13, 0.0401], ["Ge", 0.1311, 0.8703, 0.0404], ["Ge", 0.3841, 0.6363, 0.0397], ["Ge", 0.622, 0.3578, 0.0438], ["Ge", 0.8779, 0.1317, 0.0422], ["Ge", 0.6271, 0.8735, 0.048], ["Ge", 0.8702, 0.6202, 0.0448], ["Ge", 0.98, 0.2769, 0.994], ["Ge", 0.2822, 0.9743, 0.9981], ["Ge", 0.0086, 0.7244, 0.9984], ["Ge", 0.2224, 0.5244, 0.0075], ["Ge", 0.5346, 0.2135, 0.9924], ["Ge", 0.7343, 0.0141, 0.0041], ["Ge", 0.506, 0.7782, 0.9942], ["Ge", 0.7563, 0.4768, 0.0033], ["O", 0.5807, 0.8195, 0.6278], ["Hf", 0.4905, 0.3516, 0.7318], ["Ti", 0.6664, 0.6287, 0.7251], ["Hf", 0.9883, 0.5936, 0.7276], ["N", 0.9316, 0.7775, 0.7503], ["O", 0.2075, 0.7126, 0.8905], ["N", 0.4141, 0.905, 0.9789], ["O", 0.8108, 0.0035, 0.7416], ["Hf", 0.5285, 0.1299, 0.8102], ["Hf", 0.9958, 0.227, 0.5245], ["O", 0.3178, 0.726, 0.7307], ["O", 0.9308, 0.5456, 0.7933], ["N", 0.6933, 0.6954, 0.7928], ["O", 0.7302, 0.7938, 0.6907], ["O", 0.0906, 0.9076, 0.7924], ["Hf", 0.3422, 0.094, 0.7064], ["N", 0.5234, 0.1062, 0.884], ["O", 0.1366, 0.6678, 0.7596], ["N", 0.5909, 0.7702, 0.945], ["O", 0.076, 0.5291, 0.484], ["N", 0.1016, 0.6377, 0.5874], ["O", 0.8619, 0.3803, 0.9754], ["O", 0.9991, 0.0935, 0.4846], ["O", 0.0408, 0.9043, 0.9058], ["O", 0.168, 0.1786, 0.7261], ["O", 0.3766, 0.8731, 0.4444], ["Hf", 0.8988, 0.3712, 0.9058], ["N", 0.0683, 0.4288, 0.7376], ["O", 0.9083, 0.0694, 0.887], ["Hf", 0.172, 0.0902, 0.7937], ["O", 0.1117, 0.6122, 0.9747], ["N", 0.5179, 0.172, 0.7466], ["Hf", 0.0373, 0.6312, 0.907], ["O", 0.2237, 0.4626, 0.6461], ["Ti", 0.9284, 0.9391, 0.7736], ["O", 0.1987, 0.498, 0.8133], ["Hf", 0.4065, 0.8351, 0.7697], ["N", 0.6182, 0.0853, 0.9728], ["O", 0.1599, 0.2688, 0.8088], ["O", 0.8245, 0.9434, 0.9659], ["O", 0.5413, 0.804, 0.7308], ["O", 0.9396, 0.8307, 0.6382], ["O", 0.0058, 0.7169, 0.8526], ["O", 0.6351, 0.5162, 0.5857], ["O", 0.7879, 0.7451, 0.8757], ["N", 0.2809, 0.9666, 0.7498], ["Hf", 0.8558, 0.9115, 0.6848], ["Hf", 0.7044, 0.1482, 0.7295], ["O", 0.6988, 0.0178, 0.5805], ["O", 0.0705, 0.4608, 0.8965], ["O", 0.7529, 0.2666, 0.8888], ["Hf", 0.0625, 0.4902, 0.6208], ["O", 0.9808, 0.1228, 0.5722], ["O", 0.2852, 0.4243, 0.9723], ["O", 0.4298, 0.9613, 0.6764], ["N", 0.8641, 0.239, 0.7155], ["Hf", 0.3368, 0.0684, 0.8748], ["O", 0.2426, 0.067, 0.6537], ["Hf", 0.006, 0.1551, 0.6916], ["O", 0.9066, 0.3438, 0.4695], ["O", 0.4117, 0.9441, 0.5891], ["O", 0.8139, 0.5416, 0.7112], ["N", 0.0749, 0.6251, 0.6713], ["Hf", 0.5486, 0.9522, 0.929], ["Ti", 0.1553, 0.4447, 0.5247], ["O", 0.7937, 0.5278, 0.5288], ["Ti", 0.0801, 0.7671, 0.6281], ["Hf", 0.8025, 0.3742, 0.6814], ["Hf", 0.5454, 0.6471, 0.6161], ["Hf", 0.6846, 0.6287, 0.9091], ["Hf", 0.0903, 0.0908, 0.9122], ["O", 0.7033, 0.7238, 0.4878], ["O", 0.2969, 0.8458, 0.8267], ["O", 0.0608, 0.2987, 0.6597], ["Hf", 0.8712, 0.7018, 0.8085], ["O", 0.3672, 0.6586, 0.6176], ["O", 0.6786, 0.5355, 0.9618], ["N", 0.2073, 0.8136, 0.6681], ["N", 0.1666, 0.2916, 0.5008], ["O", 0.9751, 0.1023, 0.7967], ["O", 0.5523, 0.5235, 0.4924], ["Hf", 0.2538, 0.6921, 0.5621], ["O", 0.7628, 0.2848, 0.626], ["O", 0.4042, 0.9006, 0.8937], ["O", 0.5368, 0.9626, 0.5058], ["N", 0.5922, 0.5089, 0.7522], ["O", 0.9396, 0.7383, 0.9475], ["N", 0.3472, 0.1379, 0.816], ["Hf", 0.5656, 0.9108, 0.5657], ["Hf", 0.1951, 0.3569, 0.6985], ["Hf", 0.3231, 0.3284, 0.8319], ["O", 0.1956, 0.849, 0.5916], ["O", 0.308, 0.5052, 0.7177], ["O", 0.0229, 0.9723, 0.7143], ["Hf", 0.8206, 0.1334, 0.5964], ["O", 0.5555, 0.7232, 0.8634], ["O", 0.8384, 0.8955, 0.8201], ["Ti", 0.6559, 0.608, 0.5233], ["O", 0.883, 0.476, 0.6281], ["O", 0.6726, 0.0211, 0.6833], ["N", 0.2519, 0.2079, 0.899], ["O", 0.8725, 0.8857, 0.4641], ["Hf", 0.053, 0.4117, 0.8002], ["O", 0.8938, 0.0686, 0.6514], ["O", 0.691, 0.9422, 0.8876], ["O", 0.5725, 0.7275, 0.5565], ["O", 0.9368, 0.3188, 0.8438], ["O", 0.6308, 0.5104, 0.8675], ["O", 0.6475, 0.3177, 0.7012], ["N", 0.1628, 0.0317, 0.8561], ["Ti", 0.2845, 0.5784, 0.7719], ["O", 0.867, 0.5437, 0.9054], ["Hf", 0.8544, 0.1636, 0.8379], ["N", 0.4033, 0.658, 0.8057], ["Hf", 0.1512, 0.8381, 0.7312], ["O", 0.5347, 0.9411, 0.8055], ["Hf", 0.2111, 0.3651, 0.921], ["O", 0.5176, 0.2954, 0.9449], ["O", 0.371, 0.3812, 0.4635], ["O", 0.8236, 0.2682, 0.5479], ["Hf", 0.6611, 0.8447, 0.8347], ["Ti", 0.2972, 0.9319, 0.6318], ["O", 0.3205, 0.4359, 0.8807], ["N", 0.0291, 0.2581, 0.9395], ["O", 0.5154, 0.2976, 0.841], ["O", 0.7135, 0.1512, 0.7985], ["Hf", 0.787, 0.4217, 0.5787], ["Hf", 0.569, 0.5732, 0.8127], ["O", 0.2812, 0.5245, 0.5426], ["Hf", 0.8613, 0.8953, 0.9092], ["Ti", 0.5823, 0.2559, 0.8935], ["Hf", 0.2665, 0.6311, 0.673], ["O", 0.0411, 0.3922, 0.5634], ["O", 0.3609, 0.2795, 0.6959], ["O", 0.1965, 0.0287, 0.9556], ["O", 0.3928, 0.4092, 0.7822], ["Hf", 0.3725, 0.7394, 0.8676], ["O", 0.2447, 0.7512, 0.5037], ["Hf", 0.1293, 0.8536, 0.8526], ["Ti", 0.5873, 0.8822, 0.6822], ["O", 0.5818, 0.6051, 0.6741]]}, "definitions": "The barrier for holes is the channel's valence edge less the insulator's, and that for electrons is the insulator's conduction edge less the channel's. By our own rule, the glass's valence edge passes over one filled level for every 20 anions, which in oxides usually puts it 0.2 to 0.7 eV under the highest, and with nitrogen can put it further. Its conduction edge passes over up to as many empty levels that are spread over fewer than ten atoms.", "run_times": ["r²SCAN and HSE06 on the channel's crystal in our DFT code (8 atoms): 44 s on 16 vCPUs (Intel Xeon).", "melt, quench and vibrations of the glass with PET-MAD, 6 runs (99 atoms): 696 to 803 s each on 4 vCPUs (Intel Xeon).", "r²SCAN relaxation of the glass in our DFT code, 6 runs (99 atoms): 232 to 465 s each on 16 vCPUs (AMD EPYC, Intel Xeon).", "levels of the glass in our DFT code, once with HSE06 and twice with dielectric-dependent PBE0, 6 runs (99 atoms): 440 to 989 s each on 16 vCPUs (AMD EPYC, Intel Xeon).", "melt and quench of the insulator on the channel with PET-MAD, 10 runs (229 atoms): 404 to 2,013 s each on 16 vCPUs (AMD EPYC, Intel Xeon).", "r²SCAN relaxation of the stack in our DFT code, 10 runs (229 atoms): 400 to 753 s each on 16 vCPUs (AMD EPYC, Intel Xeon)."]}